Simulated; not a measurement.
{"formula": "ZnInGeAs3", "space_group": "Cm", "property": "point defect", "of": {"defect": "Ce on In's site"}, "method": {"name": "r²SCAN+rVV10 supercell at one k-point, searched from several starting structures in PBEsol, corrected for its size, and set against HSE06's band edges", "program": "VASP 6.6.1, with our DFT code for the band edges and the permittivity, and pydefect 0.10.1 for the correction", "known_error": "Levels of a 4f shell weren't checked against measurement, but in r²SCAN Eu's lay 1.1 and 2.9 eV nearer the valence band, in two crystals, than an empirical model of spectra puts them; formation energies were 0.5 eV off for Schottky and Frenkel pairs, nearly all in halides, and a like calculation of neutral oxygen vacancies was 0.8 eV off; those tests had no host whose gap r²SCAN closes."}, "notes": ["Where Ce has a partly filled d or f shell, its levels are less sure, since r²SCAN misplaces such a shell. Spin–orbit coupling is left out, though it is strong in the f shell of Ce.", "Only the nearest neighbours are listed, so longer bonds may be left out."], "caution": "Some of these results are doubtful; see the notes after them.", "values": {"host_band_gap_eV": 0.3, "stable_charges": [0], "transition_levels": [], "formation_energy_with_fermi_level_at_valence_band_top_eV": {"+1": 2.52, "0": 2.46, "-1": 3.6}, "formation_energy_with_fermi_level_in_mid_gap_eV": 2.46, "growth_for_these_energies": {"favours_the_defect": "most", "chemical_potentials_from_elements_at_0_K_eV": {"Ce": -3.1, "In": -0.39}, "in_equilibrium_with": ["the phases into which the crystal would decompose, in its place", "solid InAs from the Materials Project", "solid CeAs from the Materials Project"]}, "unpaired_electrons": {"0": 1}}, "structure": {"cell": {"a": 13.531, "b": 4.082, "c": 5.804, "beta": 115.29}, "sites": [["Zn", "2a", 0, 0, 0], ["In", "2a", 0.3321, 0, 0.3172], ["Ge", "2a", 0.662, 0, 0.6373], ["As", "2a", 0.1545, 0, 0.8793], ["As", "2a", 0.5065, 0, 0.229], ["As", "2a", 0.8328, 0, 0.5982]], "relaxed_in": "r²SCAN+rVV10", "starting_structure": "a calculated one from the Alexandria database"}, "ground_state": {"method": "r²SCAN+rVV10", "program": "our DFT code", "energy_above_hull_meV_per_atom": 26, "magnetic_order": "none"}, "notes_on_the_results": {"notes": ["Charges from +1 to −3 were calculated, in a supercell of 48 atoms whose images lie 10.0 Å apart. There, at one mean-value k-point, away from Γ, VASP relaxed 25 defect structures with PBEsol, and then, with r²SCAN+rVV10, the best at each charge that the defect held. A relaxation stops, often at its first step in the second functional, once it is predicted to gain under 4 meV more in the first or 8 meV in the second, and that gain is counted. One that runs out of steps may have up to 50 meV left. The size correction (after Kumagai and Oba) uses a static permittivity of 14.4 to 15.1 by axis, from our DFT code's perturbation theory with r²SCAN. That functional gives this crystal next to no gap, so the permittivity is a rough one, from a coarse k-mesh that avoids the points of high symmetry.", "Aligned by the mean electrostatic potential, HSE06's valence-band top lies 0.17 eV below r²SCAN+rVV10's, and its conduction-band bottom 0.14 eV above r²SCAN+rVV10's, whose gap is 0.00 eV with the supercell's settings. Since its bands meet or nearly do, r²SCAN+rVV10's edges needn't be the same states as HSE06's, so whatever rests on them is rough. Unless it is said below, a deep level stays put while those edges move, so its depth changes by that edge's shift.", "The defect is neutral at every Fermi level, with no level in the gap. No positive state was found to be stable in the gap (though the crossing (+1/0) lies only 0.07 eV inside the valence band).", "At a charge of 0, with one unpaired electron and 96% of the atoms' spin on one Ce, it has 4 As at 2.77 to 3.23 Å, 1 Zn at 3.25 Å and 1 In at 3.38 Å, where In had 4 As at 2.61 to 2.65 Å, and lies 1.1 Å off the site.", "These energies put the crystal 26 meV per atom above its competing phases of other formulas, which is within the functional's error, so it is taken as level with them, which narrows the chemical potentials' range or fixes them.", "With the Fermi level at the valence-band top, the formation energy is 4.72 eV at a charge of −2. By these runs that charge is never stable, and in a larger cell the defect may not keep it.", "The remaining notes are on the crystal's structure and ground state.", "The ground state's bands, in r²SCAN+rVV10, touch or overlap only slightly, and that functional can close a real gap."]}, "run_times": {"this_property": ["Our DFT code, r²SCAN single point, 2 runs (6 atoms): 9 s (64 k-points) and 33 s (576 k-points) on 4 vCPUs.", "Our DFT code, r²SCAN single point with band energies, 2 runs (6 atoms, 320 k-points): 16 s (bands at 414 k-points) and 26 s (bands at 1,353 k-points) on 16 vCPUs (AMD EPYC).", "Our DFT code, r²SCAN single point with band energies, 2 runs (6 atoms): 9 s (135 k-points, bands at 4 k-points) and 12 s (320 k-points, bands at 15 k-points) on 4 vCPUs (AMD EPYC).", "Our DFT code, HSE06 single point with band energies, 4 runs (6 atoms, 135 k-points): from 96 s (bands at 4 k-points) to 2.7 min (bands at 6 k-points) on 16 vCPUs (AMD EPYC), summing to 9.1 min.", "Our DFT code, r²SCAN DFPT permittivity and Born charges with their ground state (6 atoms, 72 k-points): 81 s on 16 vCPUs (AMD EPYC).", "Our DFT code, r²SCAN DFPT Γ-point phonons with their ground state (6 atoms, 72 k-points): 6.0 min on 16 vCPUs (AMD EPYC).", "pydefect, finite-size charge corrections, 33 runs: 2 to 4 s each on 4 vCPUs, summing to 73 s.", "Its runs, timed or not, include those on the perfect crystal, and any on an element, but not those behind its hull of competing phases."]}}